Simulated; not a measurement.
{"formula": "V6O7F5", "space_group": "P1", "property": "magnetic ground state among collinear orders", "method": {"name": "r²SCAN+U (U = 1 eV on V)", "program": "dft", "known_error": "On oxides and halides with a U in our tests, it told rightly whether a magnet has a net moment or is an antiferromagnet in 158 of 184, missed measured ordered moments by 0.3 μB on average, and gave an order to 10 of 11 that really have none. Its competing phases and elements may have used any of our builds. Put on one zero, their energies agreed within 0.13 meV per atom in nine of ten, but about one magnetic run in fifty ended in another state."}, "notes": ["The moments are spins alone, and a site's is that within a sphere whose radius is about 0.4 of its atom's shortest bond.", "A label such as V1 counts that element's sites, in the structure's order.", "In our tests on oxides, the gap in r²SCAN with a U missed measured ones by 0.5 eV on average, and was about as often too wide as too narrow."], "caution": "Some of these results are doubtful; see the notes after them.", "structure": {"cell": {"a": 4.632, "b": 5.515, "c": 7.575, "alpha": 85.55, "beta": 89.88, "gamma": 88.77}, "sites": [["V", "1a", 0, 0, 0], ["V", "1a", 0.0036, 0.6543, 0.3345], ["V", "1a", 0.0254, 0.3421, 0.645], ["V", "1a", 0.4716, 0.8226, 0.6722], ["V", "1a", 0.5308, 0.1824, 0.333], ["V", "1a", 0.5613, 0.5252, 0.9808], ["O", "1a", 0.2189, 0.6383, 0.5535], ["O", "1a", 0.3091, 0.8006, 0.9059], ["O", "1a", 0.318, 0.1321, 0.5601], ["O", "1a", 0.7085, 0.2164, 0.0901], ["O", "1a", 0.7266, 0.5341, 0.7624], ["O", "1a", 0.814, 0.7112, 0.1022], ["O", "1a", 0.8144, 0.3735, 0.4218], ["F", "1a", 0.2117, 0.9686, 0.2365], ["F", "1a", 0.2162, 0.3046, 0.8904], ["F", "1a", 0.3157, 0.4724, 0.2155], ["F", "1a", 0.7131, 0.8709, 0.4405], ["F", "1a", 0.8142, 0.0331, 0.759]], "relaxed_in": "r²SCAN+U (U = 1 eV on V)", "starting_structure": "a calculated one from the Materials Project"}, "values": {"magnetic_order": "ferromagnetic", "kind_of_order_is_decided_in_this_method": true, "net_moment_μB_per_formula_unit": 11.0, "magnetisation_T": 0.66, "site_moments_μB": {"V1": 1.57, "V2": 1.49, "V3": 1.47, "V4": 1.37, "V5": 1.54, "V6": 1.11, "O1": -0.08, "O2": -0.08, "O3": -0.06, "O4": -0.07, "O5": -0.08, "O6": -0.07, "O7": -0.07, "F4": 0.03}, "list_of_orders": [{"order": "parallel spins", "energy_meV_per_magnetic_atom": 0}, {"order": "spins opposed in none of the V4–V6 pairs at 2.78 Å, all of the V1–V2 pairs at 3.05 Å, none of the V4–V5 pairs at 3.14 Å, all of the V5–V6 pairs at 3.15 Å, none of the V2–V5 pairs at 3.44 Å, none of the V3–V5 pairs at 3.47 Å and all of the V2–V6 pairs at 3.50 Å", "energy_meV_per_magnetic_atom": 14.7}, {"order": "spins opposed in none of the V4–V6 pairs at 2.78 Å, none of the V1–V2 pairs at 3.05 Å, all of the V4–V5 pairs at 3.14 Å, none of the V5–V6 pairs at 3.15 Å, none of the V2–V5 pairs at 3.44 Å, none of the V3–V5 pairs at 3.47 Å and none of the V2–V6 pairs at 3.50 Å", "energy_meV_per_magnetic_atom": 14.8}, {"order": "spins opposed in none of the V4–V6 pairs at 2.78 Å, none of the V1–V2 pairs at 3.05 Å, all of the V4–V5 pairs at 3.14 Å, all of the V5–V6 pairs at 3.15 Å, all of the V2–V5 pairs at 3.44 Å, all of the V3–V5 pairs at 3.47 Å and none of the V2–V6 pairs at 3.50 Å", "energy_meV_per_magnetic_atom": 24}, {"order": "spins opposed in all of the V4–V6 pairs at 2.78 Å, none of the V1–V2 pairs at 3.05 Å, none of the V4–V5 pairs at 3.14 Å, none of the V5–V6 pairs at 3.15 Å, none of the V2–V5 pairs at 3.44 Å, none of the V3–V5 pairs at 3.47 Å and none of the V2–V6 pairs at 3.50 Å", "energy_meV_per_magnetic_atom": 41}]}, "ground_state": {"method": "r²SCAN+U", "program": "dft", "energy_above_hull_meV_per_atom": 28}, "notes_on_the_results": {"notes": ["By their coarse meshes of k-points, the list's energies can be several meV off.", "This is the lowest state found from 47 collinear starts. The list's distances and energies, per V, are from rougher runs with fewer k-points, on the structure relaxed from parallel spins. An order that turns over less often, as with two layers up and two down, or unevenly, as with one spin in four, lies closer to parallel spins, at +14.7 meV per V in the rougher runs, but isn't counted as the best other state. At least one more order whose period is longer than the shortest in its direction lies closer too, and isn't counted either. The list leaves out further states, from +22 up.", "The electrons with a U may settle in several states, and this is the lowest that a search found in this cell."]}}